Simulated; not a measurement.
{"formula": "KBr", "space_group": "Fm-3m", "property": "the electronic and static permittivities, Born charges and optical vibrations at Γ", "method": {"name": "the dielectric response, starting from the crystal as relaxed in HSEsol", "program": "our DFT code", "run_in": "HSEsol", "as_run": ["Our DFT code calculated the response to a field and the vibrations at Γ by perturbation theory in HSEsol, for the relaxed crystal."], "by_quantity": ["birefringence: HSEsol, of the electrons alone, at long wavelengths; in size", "refractive index: HSEsol, of the electrons alone, at long wavelengths"], "in_general": "Perturbation theory gives the electronic permittivity and, except in most magnets, the Born charges. Where it can't take the ground state's functional, another stands in. Harmonic vibrations give the ions' part. Against measurements, r²SCAN's electronic permittivity was typically 5% off (HSE06's 2%), at worst 31% high or 66% low, and the top frequency 3%. Across 120 crystals, r²SCAN's static permittivity was typically 4% off below 20, and 21% above. Our DFT code gives the electrons' response and force constants. A repeat uses VASP. Our own scripts take slopes where runs give only forces or Berry phases, impose symmetry and sum rules, find the modes, and apply Gonze and Lee's formulas."}, "notes": ["Our DFT code calculated the response to a field and the vibrations at Γ by perturbation theory in HSEsol, for the relaxed crystal."], "values": {"electronic_permittivity": 2.47, "static_permittivity": 5.0, "refractive_index": 1.573, "birefringence": 0, "lowest_optical_vibration_at_Γ_in_cm⁻¹": 114, "highest_vibration_at_Γ_without_the_longitudinal_shift_in_cm⁻¹": 114, "highest_vibration_at_Γ_with_the_longitudinal_shift_in_cm⁻¹": 162}, "structure": {"cell": {"a": 6.55}, "sites": [["K", "4a", 0, 0, 0], ["Br", "4b", 0.5, 0.5, 0.5]], "relaxed_in": "HSEsol", "starting_structure": "a measured one from the Crystallography Open Database"}, "notes_on_the_results": {"notes": ["Electronic permittivity ε∞, with the ions held: 2.47. Well below the gap and above the vibrations, the mean gives a refractive index of 1.573.", "Born charges in e, as means over directions: K +1.12, Br −1.12.", "Static permittivity, with the ions free and the cell held: 5.05. The ions' part comes from the vibration at 114 cm⁻¹, whose kinetic energy is 67% K and 33% Br.", "Optical vibrations at Γ, without the longitudinal shift, in cm⁻¹: 114* (×3). Those marked * are infrared-active. With the field that a long polar wave brings, the highest frequency in any direction is 162 cm⁻¹."]}, "run_times": {"this_calculation": ["Our DFT code, HSEsol DFPT Γ-point phonons with their ground state (2 atoms, 5×5×5 k-mesh): 11 s on 16 vCPUs (Intel Xeon).", "Our DFT code, HSEsol single point (2 atoms, 4×4×4 k-mesh): 3 s on 16 vCPUs (Intel Xeon).", "Our DFT code, HSEsol DFPT permittivity and Born charges with their ground state (2 atoms, 4×4×4 k-mesh, 4×4×4 k-mesh for the field's response in a reduced basis, 3×3×3 k-mesh for the exact exchange in that response): 46 s on 16 vCPUs (Intel Xeon).", "Together these used 16 vCPU-minutes."]}}